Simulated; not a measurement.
{"formula": "ZnInGaS4", "space_group": "I-4", "property": "relaxed structure and formation energy", "method": {"name": "r²SCAN", "program": "dft", "known_error": "On compounds other than oxides and halides in our tests, it missed measured formation enthalpies by 0.06 eV per atom and volumes by 1.6% on average. Its competing phases and elements may have used any of our builds. Put on one zero, their energies agreed within 0.13 meV per atom in nine of ten, but about one magnetic run in fifty ended in another state."}, "notes": ["A learned potential took the relaxation's first steps, and DFT finished it. No distortion of lower symmetry was looked for, except any that an order of spins or orbitals brings, so the crystal may be unstable against one.", "The hull is built from a list of measured and predicted phases of these elements, in the same method. Most of those were relaxed by a learned potential and then loosely by DFT, which in a few left the potential's cell as it was.", "Our list of phases has no other structure of this formula, so none was compared.", "The gap in r²SCAN is typically 20 to 30% too narrow, by our tests."], "values": {"formation_energy_eV_per_atom": -0.856, "energy_above_hull_meV_per_atom": 3, "cohesive_energy_eV_per_atom": 3.5, "band_gap_eV": 2.46, "gap_is_direct": true, "least_direct_gap_eV": 2.46, "density_g_per_cm3": 3.94, "volume_Å3_per_atom": 22.79, "magnetic_order": "none", "dimensions_of_bonding": 3, "is_polar": false, "nearest_neighbours_Å": {"Ga–S": 2.28, "Zn–S": 2.34, "In–S": 2.48}, "neighbours": {"Zn": "4 S at 2.34 Å [ZnS₄ tetrahedron]", "In": "4 S at 2.48 Å [InS₄ tetrahedron]", "Ga": "4 S at 2.28 Å [GaS₄ tetrahedron, angles 106 to 116°]", "S": "1 Ga at 2.28 Å, 1 Zn at 2.34 Å and 1 In at 2.48 Å"}, "shortest_distances_of_other_pairs_Å": {"Zn–Ga": 3.8, "In–Ga": 3.8, "Zn–In": 3.9}, "lowest_mixture_of_other_formulas": [{"formula": "ZnGa2S4", "space_group": "I-4", "share_of_atoms": 0.5, "formation_energy_eV_per_atom": -0.891, "structure_is_from": "the Materials Project"}, {"formula": "In2S3", "space_group": "I4_1/amd", "share_of_atoms": 0.357, "formation_energy_eV_per_atom": -0.767, "structure_is_from": "the Materials Project"}, {"formula": "ZnS", "space_group": "F-43m", "share_of_atoms": 0.143, "formation_energy_eV_per_atom": -0.982, "structure_is_from": "the Materials Project"}], "energy_above_that_mixture_meV_per_atom": 3}, "structure": {"cell": {"a": 5.522, "c": 10.468}, "sites": [["Zn", "2a", 0, 0, 0], ["In", "2b", 0, 0, 0.5], ["Ga", "2c", 0, 0.5, 0.25], ["S", "8g", 0.2374, 0.2412, 0.1348]], "relaxed_in": "r²SCAN", "before_relaxation": {"source": "a calculated one, made by putting other elements into a structure from the Materials Project or the Crystallography Open Database and relaxing it with the learned potential PET-OMat", "space_group": "I-4", "cell": {"a": 5.587, "c": 10.55}, "sites": [["Zn", "2a", 0, 0, 0], ["In", "2b", 0, 0, 0.5], ["Ga", "2c", 0, 0.5, 0.25], ["S", "8g", 0.2381, 0.2417, 0.135]]}}, "notes_on_the_results": {"notes": ["Through its 4 S, Zn shares corners with 4 In and 4 Ga. Through its 4 S, In shares corners with 4 Zn and 4 Ga. Through its 4 S, Ga shares corners with 4 Zn and 4 In.", "The formation energy is relative to hcp Zn, tetragonal In, α-Ga and orthorhombic S₈.", "No moments survive from a start with parallel spins.", "The band gap is direct, at Γ."]}, "run_times": {"relaxation_and_ground_state": ["The learned potential PET-MAD, first guess at the structure, which DFT may not use (7 atoms): 14 s on 4 vCPUs (AMD EPYC).", "r²SCAN single point, 2 runs (7 atoms): 10 s (4×4×4 k-mesh, spin-polarised) and 13 s (245 k-points) on 4 vCPUs (AMD EPYC).", "r²SCAN relaxation (7 atoms, 4×4×4 k-mesh, 5 steps): 11 s on 4 vCPUs (AMD EPYC).", "r²SCAN single point with band energies, 2 runs (7 atoms, 4×4×4 k-mesh): 7 s (bands at 18 k-points) and 12 s (bands at 80 k-points) on 4 vCPUs (AMD EPYC).", "Together these used 4.5 vCPU-minutes."]}}